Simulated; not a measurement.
{"formula": "ZnWO4", "space_group": "P2/c", "property": "the gap in a hybrid whose exact exchange follows the crystal's screening at every distance", "method": {"name": "a range-separated dielectric-dependent hybrid, starting from the crystal as relaxed in r²SCAN", "program": "dft", "run_in": "DD-RSH-CAM with spin–orbit coupling", "in_general": "DD-RSH-CAM (Chen et al., 2018, Phys. Rev. Materials 2, 073803) has full exact exchange at short range, and at long range a share 1/ε∞, by r²SCAN. Elements beyond Ni bring spin–orbit coupling, except beside some lanthanides. Zero-point motion is omitted. On 37 semiconductors without O or Cu, at measured cells, its mean error was 0.16 eV, and plain HSE06's 0.22. Many oxides' gaps are 0.5 to 1 eV too wide. The DFT code gives the permittivity, the screening and the levels. Our own scripts fit the range, and find the band edges, taking levels between the k-mesh's points from a like hybrid of shorter range.", "caveats": ["Where a band edge is made of d levels whose shell isn't full, DD-RSH-CAM's gap can be far too wide: by 1 to 3 eV in the monoxides from MnO to NiO (Liu et al., 2020, J. Phys.: Condens. Matter 32, 015502). In our tests it is 0.7 eV too wide in TiO₂, whose shell is empty, and in LiCoO₂, whose cobalt has no moment, it is 6.5 eV where HSE06 gives 4.2."]}, "notes": ["The DFT code calculated the crystal as relaxed in r²SCAN, with no atom moved, and made its orbitals self-consistent in the dielectric-dependent hybrid DD-RSH-CAM. Here its share of exact exchange falls from 100% at short range to 20.4% at long range, and the rest is PBE's. The share is half way down when two electrons are 0.33 Å apart.", "Where a band edge is made of d levels whose shell isn't full, DD-RSH-CAM's gap can be far too wide: by 1 to 3 eV in the monoxides from MnO to NiO (Liu et al., 2020, J. Phys.: Condens. Matter 32, 015502). In our tests it is 0.7 eV too wide in TiO₂, whose shell is empty, and in LiCoO₂, whose cobalt has no moment, it is 6.5 eV where HSE06 gives 4.2."], "structure": {"cell": {"a": 4.675, "b": 5.725, "c": 4.912, "beta": 90.57}, "sites": [["Zn", "2e", 0, 0.1797, 0.25], ["W", "2f", 0.5, 0.683, 0.25], ["O", "4g", 0.2438, 0.124, 0.5969], ["O", "4g", 0.2832, 0.394, 0.0635]], "relaxed_in": "r²SCAN", "starting_structure": "a measured one from the Crystallography Open Database"}, "values": {"band_gap_by_DD-RSH-CAM_in_eV": 5.48, "excess_of_the_least_direct_gap_over_the_band_gap_by_DD-RSH-CAM_in_eV": 0.02, "electronic_permittivity_by_r²SCAN": 4.9, "inverse_range_of_the_screening_in_Å⁻¹": 1.45}, "notes_on_the_results": {"notes": ["The share at long range is the inverse of the electronic permittivity, which by perturbation theory in r²SCAN is 4.90, the mean of the principal values 4.63, 4.75 and 5.34.", "The inverse range, μ = 1.45 Å⁻¹, is fitted to the screening, as calculated at 554 wavevectors in the random-phase approximation on r²SCAN's bands.", "Band gap in DD-RSH-CAM, with spin–orbit coupling: 5.48 eV, indirect, from a point near k = (0, 0.17, 0.25) to the zone-boundary point k = (0, 0.5, 0). The least direct gap is 5.50 eV, at the zone-boundary point k = (0, 0.5, 0). Without the coupling the band gap is the same. Here k is in the reciprocal axes of the conventional cell."]}, "run_times": {"this_calculation": ["r²SCAN DFPT permittivity and Born charges with their ground state (12 atoms, 72 k-points, 288-point k-mesh for the field's response in a reduced basis): 2.5 min on 16 vCPUs (Intel Xeon).", "RPA@r²SCAN dielectric matrix at one q-point with its ground state (12 atoms, 4 k-points, 1,180 empty bands, 150 eV screening cutoff): 12 s on 16 vCPUs (Intel Xeon).", "DD-RSH-CAM single point (12 atoms, 48 k-points): 17 s on 16 vCPUs (Intel Xeon).", "DD-RSH-CAM's screened stand-in single point with band energies (12 atoms, 48 k-points, bands at 8 k-points): 49 s on 16 vCPUs (Intel Xeon).", "r²SCAN+SOC single point with band energies (12 atoms, 48 k-points, with a search for the band edges over many further k-points): 2.9 min on 16 vCPUs (Intel Xeon).", "DD-RSH-CAM+SOC single point (12 atoms, 48 k-points): 2.2 min on 16 vCPUs (Intel Xeon).", "DD-RSH-CAM's screened stand-in+SOC single point with band energies (12 atoms, 48 k-points, bands at 2 k-points): 2.6 min on 16 vCPUs (Intel Xeon).", "Together these used 3.1 vCPU-hours."]}}